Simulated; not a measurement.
{"formula": "Si2Te3S", "space_group": "Cm", "property": "large polarons", "method": {"name": "r²SCAN+rVV10, by Fröhlich's model and Feynman's solution of it, from the band masses, the Born charges and the vibrations at Γ, with the response to a field in r²SCAN", "program": "dft", "known_error": "In our tests on six simple semiconductors and halides, the electrons' coupling lay within 20% of the value that follows from measurements in five (listed by Devreese, arXiv:cond-mat/0004497) and was half of it in CuCl (whose measured phonon we took from memory), and holes, edges of d or f bands and compounds of Pb, Bi or Po weren't tested."}, "notes": ["Spin–orbit coupling is left out. Where an edge is made of the levels of Te, other than s levels, it can change that carrier's mass severalfold, and the other values change with the mass.", "Masses are in electron masses, at the polar phonons' energy from each band edge, and α is the Fröhlich coupling. The model leaves out short-range forces, which can trap a carrier whatever its α.", "Here k is in the reciprocal vectors of the cell that is given.", "The remaining notes are on the crystal's structure and ground state.", "Without spin–orbit coupling, a narrow gap in r²SCAN+rVV10 of a compound of Sb, Te, Hg or Tl can be too wide as well as too narrow."], "caution": "Some of these results are doubtful; see the notes after them.", "values": {"electron_frohlich_coupling": 0.331, "electron_polaron_binding_meV": 15, "electron_polaron_mass_m_e": 0.55, "hole_frohlich_coupling": 0.503, "hole_polaron_binding_meV": 23, "hole_polaron_mass_m_e": 1.4, "mean_longitudinal_polar_phonon_meV": 45}, "structure": {"cell": {"a": 11.691, "b": 6.172, "c": 6.511, "beta": 122.79}, "sites": [["Si", "4b", 0, 0.2403, 0], ["Te", "2a", 0.1334, 0, 0.366], ["Te", "2a", 0.3617, 0, 0.0793], ["Te", "2a", 0.6264, 0, 0.8926], ["S", "2a", 0.894, 0, 0.717]], "relaxed_in": "r²SCAN+rVV10", "starting_structure": "a calculated one from the Open Quantum Materials Database"}, "ground_state": {"method": "r²SCAN+rVV10", "program": "dft", "energy_above_hull_meV_per_atom": 52, "magnetic_order": "none"}, "notes_on_the_results": {"notes": ["ε∞ is 6.21 and ε₀ is 7.51, and 1/ε∞ − 1/ε₀, as a mean over directions, is 0.0247. The longitudinal polar modes that screen most lie between 40 and 57 meV.", "Electrons, at the zone-boundary point k = (1, 0, 0): the conductivity mass is 0.52, and α uses ⟨√m⟩² = 0.54. Summed over the polar modes, α is 0.33, and with a mean phonon of 45 meV the length √(ħ/2mω) is 12.5 Å. The polaron is bound by 15.1 meV, and its mass is 0.55.", "Holes, at a point near k = (0.73, 0, −0.65): the conductivity mass is 1.3, and α uses ⟨√m⟩² = 1.3. Summed over the polar modes, α is 0.50, and with a mean phonon of 45 meV the length √(ħ/2mω) is 7.9 Å. The polaron is bound by 22.7 meV, and its mass is 1.4.", "In this method a strain lowers the structure's energy, so it is mechanically unstable, and these values are for it undistorted.", "With so narrow a calculated gap, ε∞ and a light band's mass can be far off, and the polarons' values with them."]}, "run_times": {"this_property": ["r²SCAN+rVV10 finite-difference Γ-point phonons with their ground state (6 atoms, 120 k-points): 61 s on 16 vCPUs (AMD EPYC).", "r²SCAN DFPT permittivity and Born charges with their ground state (6 atoms, 120 k-points, further k-points of its own for the field's response): 25 s on 16 vCPUs (AMD EPYC).", "r²SCAN+rVV10 single point with band energies, 2 runs (6 atoms, 120 k-points): 10 s (bands at 105 k-points) and 15 s (bands at 196 k-points) on 16 vCPUs (AMD EPYC).", "Together these used 30 vCPU-minutes."]}}